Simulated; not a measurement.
{"formula": "BaSn2O3", "space_group": "C2/c", "property": "elastic stiffness", "method": {"name": "r²SCAN, from the stresses under strains of about 1% with the atoms relaxed, at 0 K", "program": "dft", "known_error": "In our tests of r²SCAN on semiconductors and insulators without moments, the bulk modulus was typically 6% from the measured one (167 crystals), and the shear modulus 4%, mostly too high (57)."}, "notes": ["The constants are the independent ones, in Voigt's notation, with x along a and y in the plane of a and b.", "The first three moduli are a polycrystal's, as Hill's means of Reuss's and Voigt's bounds, and they give the sound speeds and the Debye temperature. The hydrostatic bulk modulus is a single crystal's, in the limit of zero pressure. The minimum conductivity is Cahill's estimate of what vibrations alone would carry in the same solid fully disordered, at high temperature, and isn't the crystal's.", "An elastically stable crystal can still have unstable vibrations.", "The values leave out spin–orbit coupling.", "The remaining notes are on the crystal's structure and ground state.", "The gap in r²SCAN is typically 20 to 30% too narrow, by our tests."], "values": {"bulk_modulus_GPa": 43.5, "shear_modulus_GPa": 18.4, "young_modulus_GPa": 48.3, "poisson_ratio": 0.31, "elastically_stable": true, "elastic_constants_GPa": {"C11": 77.3, "C12": 27.8, "C13": 20.2, "C22": 72.8, "C23": 39.7, "C33": 75.6, "C44": 19.3, "C55": 18.9, "C66": 12.2, "C15": -7.3, "C25": -3.0, "C35": -6.4, "C46": -1.5}, "density_g_per_cm3": 5.6, "hydrostatic_bulk_modulus_GPa": 42.5, "bulk_modulus_bounds_GPa": [42.5, 44.6], "shear_modulus_bounds_GPa": [17.5, 19.3], "universal_anisotropy_index": 0.57, "bulk_over_shear_modulus": 2.37, "young_moduli_along_x_y_z_GPa": [64.4, 47.7, 52.6], "linear_compressibilities_along_x_y_z_per_TPa": [9.33, 6.0, 8.2], "longitudinal_sound_speed_km_per_s": 3.49, "transverse_sound_speed_km_per_s": 1.81, "mean_sound_speed_km_per_s": 2.03, "debye_temperature_K": 219, "minimum_lattice_thermal_conductivity_W_per_m_K": 0.52}, "structure": {"cell": {"a": 5.69, "b": 10.822, "c": 8.15, "beta": 90.79}, "sites": [["Ba", "4e", 0, 0.0126, 0.25], ["Sn", "8f", 0.0063, 0.3238, 0.5065], ["O", "4e", 0, 0.6283, 0.25], ["O", "8f", 0.1341, 0.1419, 0.5191]], "relaxed_in": "r²SCAN", "starting_structure": "a calculated one from the Open Quantum Materials Database"}, "ground_state": {"method": "r²SCAN", "program": "dft", "energy_above_hull_meV_per_atom": 83, "magnetic_order": "none"}, "notes_on_the_results": {"notes": ["The remaining notes are on the crystal's structure and ground state.", "The crystal's relaxation began in space group P-1 with 12 atoms in the primitive cell, and ended within 0.03 Å of the higher symmetry of space group C2/c."]}, "run_times": {"this_property": ["r²SCAN relaxation in a fixed cell for the elastic constants, 13 runs (12 atoms, 80 k-points): from 12 s (6 steps) to 19 s (5 steps) on 16 vCPUs (AMD EPYC), summing to 3.2 min."]}}